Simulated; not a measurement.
{"formula": "Nb14MoAl", "space_group": "P4/mmm", "property": "relaxed structure and formation energy", "method": {"name": "r²SCAN", "program": "dft", "known_error": "On alloys and other crystals with few anions or none in our tests, it missed measured formation enthalpies by 0.05 eV per atom and volumes by 1.5% on average. Its competing phases and elements may have used any of our builds. Put on one zero, their energies agreed within 0.13 meV per atom in nine of ten, but about one magnetic run in fifty ended in another state."}, "notes": ["A learned potential took the relaxation's first steps, and DFT finished it. No distortion of lower symmetry was looked for, except any that an order of spins or orbitals brings, so the crystal may be unstable against one.", "The hull is built from a list of measured and predicted phases of these elements, in the same method. Most of those were relaxed by a learned potential and then loosely by DFT, which in a few left the potential's cell as it was.", "In our tests the cohesive energies of 22 transition metals missed by 0.4 eV per atom on average, and a compound carries its elements' errors in proportion.", "The states at the Fermi level are averaged over about 0.1 eV.", "A label such as Nb1 counts that element's sites, in the structure's order.", "The formation energy is relative to bcc Nb, bcc Mo and fcc Al.", "Our list of phases has no other structure of this formula, so none was compared."], "structure": {"cell": {"a": 6.567, "c": 6.581}, "sites": [["Nb", "1a", 0, 0, 0], ["Nb", "1c", 0.5, 0.5, 0], ["Nb", "2e", 0, 0.5, 0.5], ["Nb", "2f", 0, 0.5, 0], ["Nb", "8r", 0.2457, 0.2457, 0.2517], ["Mo", "1b", 0, 0, 0.5], ["Al", "1d", 0.5, 0.5, 0.5]], "relaxed_in": "r²SCAN", "before_relaxation": {"source": "a calculated one from the Alexandria database", "space_group": "P4/mmm", "cell": {"a": 6.588, "c": 6.62}, "sites": [["Nb", "1a", 0, 0, 0], ["Nb", "1c", 0.5, 0.5, 0], ["Nb", "2e", 0, 0.5, 0.5], ["Nb", "2f", 0, 0.5, 0], ["Nb", "8r", 0.246, 0.246, 0.2516], ["Mo", "1b", 0, 0, 0.5], ["Al", "1d", 0.5, 0.5, 0.5]]}}, "values": {"formation_energy_eV_per_atom": -0.051, "energy_above_hull_meV_per_atom": 33, "cohesive_energy_eV_per_atom": 6.26, "band_gap_eV": 0.0, "states_at_fermi_level_per_eV_per_atom": 1.11, "unenhanced_sommerfeld_coefficient_mJ_per_K2_per_mol_of_atoms": 2.61, "density_g_per_cm3": 8.33, "volume_Å3_per_atom": 17.74, "magnetic_order": "none", "dimensions_of_bonding": 3, "is_polar": false, "nearest_neighbours_Å": {"Nb–Mo": 2.81, "Nb–Nb": 2.82, "Nb–Al": 2.87}, "neighbours": {"Nb1": "12 Nb (8 at 2.82 and 4 at 3.28 Å) and 2 Mo at 3.29 Å", "Nb2": "12 Nb (8 at 2.88 and 4 at 3.28 Å) and 2 Al at 3.29 Å", "Nb3": "10 Nb (8 at 2.84 and 2 at 3.29 Å), 2 Mo at 3.28 Å and 2 Al at 3.28 Å", "Nb4": "14 Nb (8 at 2.85, 4 at 3.28 and 2 at 3.29 Å)", "Nb5": "1 Mo at 2.81 Å, 12 Nb at 2.82 to 3.34 Å and 1 Al at 2.87 Å", "Mo": "14 Nb (8 at 2.81, 4 at 3.28 and 2 at 3.29 Å)", "Al": "14 Nb (8 at 2.87, 4 at 3.28 and 2 at 3.29 Å)"}, "lowest_mixture_of_other_formulas": [{"formula": "Nb", "share_of_atoms": 0.625}, {"formula": "Nb2Al", "space_group": "P4_2/mnm", "share_of_atoms": 0.188, "formation_energy_eV_per_atom": -0.349, "structure_is_from": "the Materials Project"}, {"formula": "Nb2Mo", "space_group": "I4/mmm", "share_of_atoms": 0.188, "formation_energy_eV_per_atom": -0.1, "structure_is_from": "Alexandria"}], "energy_above_that_mixture_meV_per_atom": 33}, "notes_on_the_results": {"notes": ["No lower state came from starting with parallel or opposed spins."]}, "run_times": {"relaxation_and_ground_state": ["The learned potential PET-MAD, first guess at the structure, which DFT may not use (16 atoms): 14 s on 4 vCPUs (AMD EPYC).", "r²SCAN single point, 13 runs (16 atoms): from 17 s (108 k-points, light settings) to 57 s (108 k-points, spin-polarised, light settings) on 4 vCPUs (Intel Xeon), summing to 8.3 min.", "r²SCAN single point (16 atoms, 686 k-points): 14 s on 16 vCPUs (AMD EPYC).", "r²SCAN relaxation, 2 runs (16 atoms, 4 steps): 7 s (128 k-points) and 17 s (686 k-points) on 16 vCPUs (AMD EPYC).", "r²SCAN single point with band energies (16 atoms, 150 k-points, bands at 98 k-points): 10 s on 16 vCPUs (AMD EPYC).", "Together these used 47 vCPU-minutes."]}}